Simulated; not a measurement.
{"formula": "Fr2PbCl4", "space_group": "I4/mmm", "property": "refractive index and optical absorption", "method": {"name": "r²SCAN+rVV10 by independent particles, moved to HSE06's gap, without excitons, local fields, phonons or spin–orbit coupling", "program": "dft", "known_error": "In our tests on 54 crystals with direct gaps over 1.2 eV, it missed the refractive index measured below the gap by 3% on average, while Abbe numbers were about a quarter too high, and absorption near the edge was often only half the measured."}, "notes": ["If p, d or f levels of Pb form a band edge, spin–orbit coupling mixes them, which can shrink the spread between polarisations.", "The onsets share the error of HSE06's gap. In our tests on ten halides of Tl or Pb, HSE06 without spin–orbit coupling missed the measured gap by 0.3 eV on average, either way.", "If this is a halide perovskite, its gap with the coupling is far too narrow: in our tests by 0.5 eV with germanium, and in static cubic cells by 1.1 to 2.1 with tin and 1.5 with lead.", "Coordinates of k are in the reciprocal axes of the conventional cell.", "The remaining notes are on the crystal's structure and ground state.", "Nearly all the compounds of Fr from which the hull is built are copies of like elements' compounds, so a missing competing phase is likelier than usual.", "Without spin–orbit coupling, the gap in r²SCAN+rVV10 of a halide of Tl or Pb is typically about 10% too narrow.", "With spin–orbit coupling a gap in r²SCAN+rVV10 is usually too narrow, so it needn't be nearer the real one than the gap without."], "caution": "Some of these results are doubtful; see the notes after them.", "structure": {"cell": {"a": 5.603, "c": 17.546}, "sites": [["Fr", "4e", 0, 0, 0.3594], ["Pb", "2a", 0, 0, 0], ["Cl", "4c", 0, 0.5, 0], ["Cl", "4e", 0, 0, 0.163]], "relaxed_in": "r²SCAN+rVV10", "starting_structure": "a guess, made by putting other elements into another crystal's structure, with its cell estimated from like compounds, by learned potentials and a fit to DFT's volumes"}, "values": {"refractive_index_at_long_wavelengths": 1.81, "electronic_permittivity": 3.27, "refractive_index_at_589_nm": 1.87, "refractive_index_at_589_nm_by_polarisation": {"across c": 1.89, "along c": 1.83}, "birefringence_at_long_wavelengths": 0.035, "birefringence_at_589_nm": 0.062, "abbe_number": 16, "onset_of_direct_absorption_at_1_per_μm_eV": 3.31, "onset_above_band_gap_eV": 0.0, "onset_of_direct_absorption_at_10_per_μm_eV": 3.92, "direct_absorption_at_589_nm_per_μm": 0, "efficiency_of_an_ideal_solar_cell_0.5_μm_thick_by_direct_absorption_percent": 2.2}, "ground_state": {"method": "r²SCAN+rVV10", "program": "dft", "energy_above_hull_meV_per_atom": 17, "magnetic_order": "none"}, "notes_on_the_results": {"notes": ["Every transition is moved up by 0.41 eV, which makes the least direct gap 3.31 eV, as in HSE06. That is also its band gap.", "The transition across r²SCAN+rVV10's least direct gap, at the zone-boundary point k = (0.5, 0.5, 0), is allowed: its Kane energy 2|p|²/m is 3.65 eV, as a mean over polarisations (5.5 across c and 0.00 along c). Another strong transition lies only 0.11 eV higher, and isn't counted.", "Some polarisation reaches 1 per μm at 3.31 eV, and at 4.32 eV all of them do, a spread of 1.01 eV. By axis, it is first reached at 3.31 eV across c and 4.32 eV along c.", "Up to 10 eV, the mean ε₂, smoothed by 0.1 eV, has peaks of 1.8 at 4.7 eV, 3.3 at 6.0 eV, 3.2 at 6.5 eV and 2.7 at 9.7 eV.", "Spin–orbit coupling, which is left out, narrows the least direct gap by 0.94 eV, and may move the onsets by as much. The Abbe number would be lower, with the edge so near to blue light. A solar cell's efficiency could be far from this one."]}, "run_times": {"this_property": ["HSE06 single point with band energies (7 atoms, 32 k-points, bands at 1 k-point): 9 s on 16 vCPUs (Intel Xeon).", "r²SCAN+rVV10 single point with independent-particle optics, 2 runs (7 atoms, 75 k-points): 22 s (1 k-point for the optics, 19 empty bands) and 2.8 min (47 empty bands, k·p interpolation between the k-points) on 4 vCPUs (Intel Xeon).", "Together these used 15 vCPU-minutes."]}}